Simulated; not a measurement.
{"formula": "ZnCN2", "space_group": "I-42d", "property": "effective masses", "method": {"name": "r²SCAN without spin–orbit coupling or phonons, as the bare bands' conductivity masses, averaged over each edge's carriers at 300 K", "program": "The DFT code and BoltzTraP2 26.3.1", "known_error": "In our tests against HSE06 with spin–orbit coupling, r²SCAN's mean masses were 8% off for the electrons of 12 semiconductors and 13% off for the holes of nine, which were mostly too light."}, "notes": ["A carrier's mass is the harmonic mean over directions.", "The distance to the next band is the least at one k-point, among the states within 0.1 eV of the edge.", "Coordinates of k are in the reciprocal axes of the conventional cell.", "The remaining notes are on the crystal's structure and ground state.", "The gap in r²SCAN is typically 20 to 30% too narrow, by our tests."], "caution": "Some of these results are doubtful; see the notes after them.", "structure": {"cell": {"a": 8.785, "c": 5.412}, "sites": [["Zn", "8d", 0.0464, 0.25, 0.125], ["C", "8d", 0.5686, 0.25, 0.125], ["N", "16e", 0.0724, 0.6913, 0.4201]], "relaxed_in": "r²SCAN", "starting_structure": "a measured one from the Crystallography Open Database"}, "values": {"electron_mass_mₑ": 0.78, "electron_masses_by_direction_mₑ": {"in the ab plane": 0.76, "along c": 0.82}, "electron_density_of_states_mass_mₑ": 0.77, "effective_density_of_conduction_states_at_300_K_per_cm3": 1.7e+19, "conduction_bottom_at": "Γ", "distance_to_the_next_conduction_band_eV": 0.83, "hole_mass_mₑ": 2.2, "hole_masses_by_direction_mₑ": {"in the ab plane": 4.8, "along c": 1.1}, "hole_density_of_states_mass_mₑ": 8.6, "effective_density_of_valence_states_at_300_K_per_cm3": 6.3e+20, "valence_top_at": "zone-boundary point k = (0.5, 0, 0.5)", "distance_to_the_next_valence_band_eV": 0.04}, "ground_state": {"method": "r²SCAN", "program": "dft", "energy_above_hull_meV_per_atom": 0, "magnetic_order": "none"}, "notes_on_the_results": {"notes": ["HSE06 puts the valence top near k = (0, 0, 0.4), so the holes' masses may differ from these.", "The remaining notes are on the crystal's structure and ground state.", "Learned potentials relaxed some other structures of this formula and put them higher, and DFT didn't calculate them, so one may still be lower."]}, "run_times": {"this_property": ["r²SCAN single point with band energies, 3 runs (16 atoms, 45 k-points): from 8 s (bands at 4 k-points) to 25 s (bands at 36 k-points) on 4 vCPUs (Intel Xeon), summing to 43 s.", "r²SCAN single point with band energies, 4 runs (16 atoms, 45 k-points): from 15 s (bands at 145 k-points) to 41 s (bands at 320 k-points) on 16 vCPUs, summing to 1.9 min.", "BoltzTraP2, band interpolation and Boltzmann transport (16 atoms, 5 bands, 395 irreducible k-points): 17 s on 4 vCPUs (AMD EPYC).", "Together these used 35 vCPU-minutes."]}}